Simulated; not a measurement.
{"formula": "ZrRu2", "space_group": "P6_3/mmc", "property": "electric field gradients and quadrupole couplings", "method": {"name": "r²SCAN", "program": "dft", "known_error": "In our tests on 74 crystals, 83 quadrupole couplings of various elements lay typically 10% from the measured ones, and within 25% four times in five, though small ones can be far off."}, "notes": ["The gradients are for atoms at rest. Vzz is the tensor's principal value of largest size. A coupling is the size of eQVzz/h, for the isotope's tabulated quadrupole moment Q (Stone, IAEA, INDC(NDS)-0833, 2021). A site's number counts its element's sites in the structure's order."], "caution": "Some of these results are doubtful; see the notes after them.", "structure": {"cell": {"a": 5.141, "c": 8.575}, "sites": [["Zr", "4f", "1/3", "2/3", 0.0677], ["Ru", "2a", 0, 0, 0], ["Ru", "6h", 0.8284, 0.6568, 0.25]], "relaxed_in": "r²SCAN", "starting_structure": "a measured one from the Crystallography Open Database"}, "values": {"sites": {"Zr": {"Vzz_1e21_V_per_m2": 0.03}, "Ru1": {"Vzz_1e21_V_per_m2": -4.86, "asymmetry": 0.0, "Vzz_axis": "along c", "isotope": "101Ru", "quadrupole_coupling_size_MHz": 54.1, "highest_NQR_line_MHz": 16.2}, "Ru2": {"Vzz_1e21_V_per_m2": -1.54, "asymmetry": 0.3, "Vzz_axis": "at right angles to c", "isotope": "101Ru", "quadrupole_coupling_size_MHz": 17.2, "highest_NQR_line_MHz": 5.06}}}, "ground_state": {"method": "r²SCAN", "program": "dft", "energy_above_hull_meV_per_atom": 80, "magnetic_order": "none"}, "notes_on_the_results": {"notes": ["By Löwdin's projections, Ru1's d orbitals hold 7.30 electrons, and dxy + dx²−y² − (dxz + dyz)/2 − dz² is +0.14, with z along the axis of Vzz; Ru2's d orbitals hold 7.26 electrons, and dxy + dx²−y² − (dxz + dyz)/2 − dz² is +0.14, with z along the axis of Vzz. These counts move charge from anions to cations, so they compare only between sites with like neighbours, and to about 0.03 electron. A positive imbalance makes Vzz more positive, but uneven p orbitals, which aren't counted, often outweigh it.", "At Zr, a coarser mesh of k-points may change the gradient by up to a quarter, or by 0.04 × 10²¹ V/m² where it is small.", "At Zr the asymmetry comes out as 0.00, and 91Zr's coupling and highest NQR line as 0.113 and 0.034 MHz. Only Vzz is given as a value, and it shows only that the gradient is near zero, since in a metal so small a one may be mostly the k-mesh's noise.", "The remaining notes are on the crystal's structure and ground state.", "Learned potentials relaxed some other structures of this formula and put them higher, and DFT didn't calculate them, so one may still be lower."]}, "run_times": {"this_property": ["r²SCAN single point with electric field gradients (12 atoms, 1,176 k-points): 9 s on 16 vCPUs (AMD EPYC).", "r²SCAN single point with electric field gradients (12 atoms, 600 k-points): 11 s on 4 vCPUs (AMD EPYC).", "r²SCAN single point (12 atoms, 600 k-points): 16 s on 4 vCPUs (AMD EPYC).", "Together these used 4.2 vCPU-minutes."]}}